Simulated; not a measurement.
{"material": "amorphous B₈₀H₂₀ at 1.748 g/cm³", "nominal_atomic_percent": {"B": 80.0, "H": 20.0}, "how_its_cells_were_made": "Learned potentials (NEPs) cooled 6 melts of about 115 atoms (starting temperature 2100 to 2300 K) at 4.7 to 20 K/ps, at the stated density. Of several coolings of each, the amorphous one of lowest energy was annealed by the learned potential PET-MAD. The amorphous ones were 6 from NEP89. VASP, in r²SCAN+rVV10 without spin, then relaxed each glass's atoms at 0 K. Springs hindered gas molecules from forming while it was hot. The density is an input. So fast a quench leaves far more dangling bonds than a real film has, and the composition may really crystallise or unmix.", "caution": "Some of these results are doubtful; see the notes after them.", "cell": "Number 4 of 6. One cell's values scatter about the glass's.", "atoms_in_the_cell": {"B": 91, "H": 23}, "structure": {"method": "A learned potential's quench, last relaxed in r²SCAN+rVV10 by our DFT code.", "cubic_cell_side_angstrom": 9.853, "positions_angstrom": {"B": [[4.72, 7.85, 8.66], [5.15, 2.89, 4.38], [2.17, 3.32, 3.17], [9.1, 2.67, 3.05], [8.74, 4.45, 3.04], [0.85, 2.18, 3.02], [1.39, 5.78, 1.89], [2.98, 1.25, 1.4], [1.89, 5.02, 3.41], [7.24, 4.69, 2.18], [0.38, 5.36, 7.6], [4.03, 0.0, 5.54], [9.47, 5.59, 9.18], [7.15, 5.11, 3.9], [4.06, 8.06, 5.7], [4.25, 0.53, 7.29], [2.95, 6.08, 6.88], [0.84, 6.85, 5.72], [4.9, 4.86, 5.98], [2.74, 0.07, 2.8], [8.98, 3.27, 4.63], [3.17, 0.88, 4.33], [8.89, 8.34, 4.49], [5.73, 3.93, 2.93], [0.29, 7.08, 8.38], [7.78, 1.79, 2.32], [5.92, 6.05, 4.88], [7.56, 5.89, 5.56], [3.4, 8.96, 8.3], [1.44, 0.73, 3.79], [5.54, 7.49, 7.07], [4.42, 4.34, 1.98], [2.29, 4.48, 9.44], [1.74, 3.13, 8.42], [1.85, 2.27, 4.5], [6.29, 1.75, 5.08], [3.41, 2.84, 2.08], [3.68, 7.52, 7.31], [6.18, 3.35, 5.94], [0.19, 5.55, 3.16], [3.12, 5.61, 2.19], [1.73, 2.52, 1.54], [3.58, 2.53, 3.95], [7.78, 2.5, 5.67], [4.96, 9.6, 8.81], [2.94, 8.99, 6.61], [6.68, 8.93, 6.6], [6.28, 8.57, 8.27], [9.81, 2.87, 8.68], [8.35, 3.45, 1.59], [2.04, 4.71, 7.72], [3.19, 4.7, 6.09], [6.65, 3.0, 1.75], [7.49, 4.66, 6.98], [9.79, 7.89, 6.94], [0.83, 5.03, 0.47], [4.95, 7.32, 4.4], [3.88, 7.06, 2.74], [8.78, 0.06, 4.8], [0.02, 6.91, 4.19], [5.68, 0.46, 5.98], [1.07, 3.34, 0.2], [1.4, 5.96, 8.89], [5.48, 8.76, 5.33], [6.13, 0.36, 7.67], [2.32, 5.96, 5.1], [1.36, 0.86, 2.01], [9.23, 3.95, 0.13], [3.22, 7.27, 4.35], [3.48, 4.44, 0.77], [9.75, 9.63, 6.35], [0.57, 3.53, 5.52], [7.59, 4.16, 5.25], [6.22, 1.99, 3.22], [8.86, 4.32, 8.05], [8.78, 7.04, 5.61], [8.26, 8.68, 6.09], [8.04, 1.54, 4.17], [1.53, 7.89, 4.4], [0.6, 9.52, 4.73], [1.35, 8.66, 6.06], [0.87, 7.36, 2.62], [2.56, 8.26, 3.01], [6.13, 5.97, 6.67], [2.14, 3.97, 4.95], [0.79, 5.18, 4.74], [5.81, 4.38, 7.37], [5.87, 4.36, 4.58], [2.47, 7.16, 1.68], [4.01, 1.28, 2.79], [0.57, 3.71, 7.22]], "H": [[7.92, 0.79, 1.68], [7.01, 5.6, 1.44], [0.57, 0.26, 1.36], [5.84, 8.43, 4.13], [0.04, 0.69, 7.08], [4.72, 7.06, 9.55], [2.58, 7.6, 0.6], [6.02, 2.76, 0.77], [3.32, 0.97, 0.31], [5.04, 0.28, 0.01], [8.24, 2.12, 6.68], [0.1, 8.05, 2.03], [2.42, 2.2, 8.18], [3.86, 1.63, 7.44], [5.32, 4.14, 8.42], [7.2, 8.24, 8.96], [8.99, 6.8, 9.18], [4.78, 4.53, 0.69], [5.33, 1.02, 2.72], [6.8, 1.25, 8.08], [4.89, 7.48, 2.24], [9.37, 1.77, 8.62], [2.46, 9.14, 9.01]]}}, "density": {"method": "It's an input.", "g_per_cm3": 1.75}, "pressure": {"method": "The static pressure at that density, in r²SCAN+rVV10 by our DFT code.", "known_error": "It was within 1.5 GPa of VASP's in 19 films. It depends on the quench, and isn't a prediction of a deposited film's stress.", "gpa": -0.1}, "thermal_conductivity": {"method": "Calculated by the harmonic theory of Allen and Feldman, in r²SCAN+rVV10 without spin, by our plane-wave PAW DFT code. That relaxed the cell's atoms again at its volume, to 0.003 eV/Å, and found its force constants by perturbation theory, at 500 eV and the k-point (¼, ¼, ¼). They were interpolated to 4×4×4 wavevectors. The long-ranged forces of the Born charges are left out in this cell, where the filled and empty levels at that k-point, which may be a defect's, lie within 0.5 eV, and the levels there are smeared by 0.05 eV. A mode's diffusivity sums its couplings to the others by the heat flux, and we gave that sum's delta function a Gaussian's standard deviation of 2.1 meV, which is four spacings of the lower half of the modes. The modes have Bose–Einstein statistics, and the structure is frozen at every temperature. Anharmonicity, the long free paths of sound waves, any electrons' heat and a film's interfaces are left out.", "known_error": "It failed its check, and can read far too low. For 17 films of silicon nitride, silicon and carbon at room temperature, it gave a median 0.7 of the measured value, and 0.4 to 1.0 for eight in ten. It told them apart no better than one constant does. Hydrogenated silicon came out at a third of the measured value, and a bulk diamond-like carbon at under a tenth. Three carbon films read 0.8 to 1.5 at room temperature, and 0.4 to 0.9 at 100 K.", "cautions": ["Some of these results are doubtful; see the notes after them."], "at_300_k_w_per_m_k": 0.841, "along_x_y_and_z_at_300_k_w_per_m_k": [0.996, 0.884, 0.643], "by_temperature_w_per_m_k": {"100 K": 0.303, "150 K": 0.476, "200 K": 0.624, "250 K": 0.745, "300 K": 0.841, "400 K": 0.975, "500 K": 1.06, "600 K": 1.11}, "notes_on_the_results": {"cautions": ["In this cell, halving or doubling the Gaussian changes the value at 100 K by 27%."]}}, "notes_on_the_results": {"caution": ["Some or all of this glass's cells have partly unmixed, into domains about as wide as a cell. So the values can depend on the cell's size, and needn't be a uniform glass's."]}, "run_times": ["r²SCAN+rVV10 relaxation, perturbation theory and Allen–Feldman sums in our DFT code (114 atoms): 391 s on 16 vCPUs (AMD EPYC)."]}